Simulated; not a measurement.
{"material": "R-3m HgIn(01-12) on P-6m2 NbN(10-10)", "family": "joints between two conductors", "design": {"substrate": "NbN P-6m2", "film": "HgIn", "fit": 1}, "method": "One abrupt interface between two stoichiometric slabs in vacuum, at 0 K, with the film strained to the substrate. Indices are on the axes of each space group's standard setting. Each crystal was relaxed beforehand in r²SCAN+rVV10 in VASP. The learned potential PET-MAD ranked its faces and endings, and with D3 chose the arrangement, and but for magnetic metals and some other magnets set the film's thinning and inner displacements and each slab's far face, which DFT holds as they are. r²SCAN+rVV10 in our DFT code (PAW, 480 eV, dipole correction) relaxed up to 6 Å on each side of the interface, and the same atoms of each slab alone, for up to three pairs of endings. The values are those of the pair with the highest work of separation less the cost of its two cuts, which is the potential's less what the bare slabs gain in DFT.", "check_against_measurements": {"summary": "The works were compared with published values for 30 pairs. The 6 pairs of solid elements, whose values rest on estimated surface energies, were 0.27 J/m² off (root mean square), but the 24 of a metal on a carbide, nitride or boride, mostly measured as liquid drops and then raised by 28% (the median by which the solid metals' calculated surface energies exceed their liquids' measured surface tensions), were 1.3 J/m² too high on average, and their differences hardly beat predicting none (1.15 against 1.26 J/m²). The work functions of 41 faces, nearly all of elements, were 0.31 eV off, and 0.11 eV too low on average. Works between other compounds, and the distance, are unchecked. About a fifth of the library was added after this comparison: most of its magnets, ordered alloys and semimetals, every crystal of over 24 atoms, and those with Pr, Nd or a noble gas.", "properties": {"work of separation": {"bar": "missed, with an error in a change of 1.18 J/m², against a bar of 0.45 and 1.44 for predicting no change", "least_change_taken_as_resolved": "1.45 J/m²"}, "contact potential": {"bar": "missed, with an error in a change of 0.41 eV, against a bar of 0.30 and 0.82 for predicting no change", "least_change_taken_as_resolved": "0.45 eV"}}}, "warnings": ["Nothing tests how far the two crystals would react in time, or whether this interface could be grown. Other faces, endings or oxygen contents can give very different values."], "caution": "Some of these results are doubtful; see the notes after them.", "substrate": {"formula": "NbN", "space_group": "P-6m2", "lattice_lengths_A": [2.948, 2.948, 2.873], "face": "(10-10)", "cells_in_the_ending": 1, "outer_planes_before_relaxing": "N, Nb at 0.9 Å, N at 2.6 Å", "on_the_relaxed_bare_face": "each element's outermost atom lies at a depth of 0.0 Å for N and 0.6 Å for Nb", "bare_work_function_eV": 5.6}, "film": {"formula": "HgIn", "space_group": "R-3m", "lattice_lengths_A": [3.67, 3.67, 12.975], "face": "(01-12)", "cells_in_the_ending": 1, "outer_planes_before_relaxing": "HgIn, HgIn at 2.9 Å", "on_the_relaxed_bare_face": "each element's outermost atom lies at a depth of 0.0 Å for Hg and 0.3 Å for In", "note": "The lattice lengths are the unstrained crystal's, and the bare levels the strained film's.", "bare_work_function_eV": 4.07}, "fit": "4 cells of HgIn(01-12) on 8 of NbN(10-10), with [20-2-1] along [1-210], in 67.8 Å² and 120 atoms; the film is strained by −1.2% and −3.0% in the plane and +2.6% along its normal", "values": {"work_of_separation_J_per_m2": 1.21, "shortest_distance_across_A": 2.34, "contact_potential_eV": -1.53}, "standard_errors": {}, "definitions": {"work_of_separation_J_per_m2": "The energy to part the interface into two relaxed slabs, with the film still strained.", "shortest_distance_across_A": "The shortest distance between an atom of the substrate and one of the film.", "contact_potential_eV": "The film's work function less the substrate's, on the bare faces that join."}, "search": ["the learned potential PET-MAD, with D3's dispersion, relaxed 32 placings, and has a work of separation of 1.01 J/m² for this one", "NbN ends, before relaxing and in one cell of its face, in N, Nb at 0.9 Å, N at 2.6 Å", "HgIn ends, before relaxing and in one cell of its face, in HgIn, HgIn at 2.9 Å"], "other_endings": [], "bonding": "shortest distance across 2.34 Å (In–N, the film's atom first); contacts within 1.17 times their covalent radii and 0.7 Å of both atoms' shortest: In–N 5.9 per nm² at 2.34–2.35 Å", "structure": {"cell_A": [[0.0, 5.896, 0.0], [-11.491, -2.948, 0.0], [0.0, 0.0, 40.32]], "symbols": "Nb N Nb N Nb N Nb N Nb N Nb N Nb N Nb N Nb N Nb N Nb N Nb N Nb N Nb N Nb N Nb N Nb N Nb N Nb N Nb N Nb N Nb N Nb N Nb N Nb N Nb N Nb N Nb N Nb N Nb N Nb N Nb N Nb N Nb N Nb N Nb N Nb N Nb N Nb N Nb N Hg In Hg In Hg In Hg In Hg In Hg In Hg In Hg In Hg In Hg In Hg In Hg In Hg In Hg In Hg In Hg In Hg In Hg In Hg In Hg In", "substrate_atoms": 80, "positions_from_the_learned_potential_A": [[-8.62, 2.95, 7.46], [-7.18, 1.47, 8.3], [-8.62, 1.47, 9.99], [-7.18, -0.0, 10.85], [-8.62, 2.95, 12.55], [-7.18, 1.47, 13.4], [-8.62, 1.47, 15.11], [-7.18, -0.0, 15.96], [-8.62, 0.0, 17.68], [-7.19, 1.47, 18.34], [-8.62, -0.0, 7.46], [-7.18, -1.48, 8.3], [-8.62, -1.48, 9.99], [-7.18, 2.95, 10.85], [-8.62, -0.0, 12.55], [-7.18, -1.47, 13.4], [-8.62, -1.47, 15.11], [-7.18, 2.95, 15.95], [-8.62, 2.96, 17.68], [-7.18, -1.47, 18.39], [-5.75, 2.95, 7.46], [-4.31, 1.47, 8.3], [-5.75, 1.47, 9.99], [-4.31, -0.0, 10.85], [-5.75, 2.95, 12.55], [-4.31, 1.47, 13.4], [-5.74, 1.47, 15.11], [-4.31, -0.0, 15.96], [-5.75, 0.01, 17.69], [-4.31, 1.47, 18.35], [-5.75, -0.0, 7.46], [-4.31, 4.42, 8.3], [-5.75, 4.42, 9.99], [-4.31, 2.95, 10.85], [-5.75, -0.0, 12.55], [-4.31, 4.42, 13.4], [-5.74, 4.42, 15.11], [-4.31, 2.95, 15.95], [-5.75, 2.93, 17.68], [-4.31, 4.41, 18.38], [-2.87, 2.95, 7.46], [-1.44, 1.47, 8.3], [-2.87, 1.47, 9.99], [-1.44, -0.0, 10.85], [-2.87, 2.95, 12.55], [-1.44, 1.47, 13.4], [-2.87, 1.47, 15.11], [-1.44, 0.0, 15.96], [-2.88, -0.0, 17.69], [-1.44, 1.48, 18.39], [-2.87, -0.0, 7.46], [-1.44, 4.42, 8.3], [-2.87, 4.42, 9.99], [-1.44, 2.95, 10.85], [-2.87, -0.0, 12.55], [-1.44, 4.42, 13.4], [-2.87, 4.42, 15.11], [-1.44, 2.95, 15.95], [-2.87, 2.95, 17.67], [-1.43, 4.43, 18.35], [-0.0, 2.95, 7.46], [-10.06, -1.48, 8.3], [-0.0, 1.47, 9.99], [-10.06, 2.95, 10.85], [0.0, 2.95, 12.55], [-10.05, -1.47, 13.4], [-11.49, -1.47, 15.11], [-10.06, 2.95, 15.96], [-0.0, 0.0, 17.68], [-10.06, -1.47, 18.35], [-0.0, 5.89, 7.46], [-10.06, 1.47, 8.3], [-0.0, 4.42, 9.99], [-10.06, -0.0, 10.85], [0.0, 5.9, 12.55], [-10.05, 1.47, 13.4], [-11.49, 1.48, 15.11], [-10.06, 0.0, 15.96], [-0.0, 2.95, 17.68], [-10.06, 1.48, 18.39], [-10.93, -1.68, 32.86], [-2.31, 0.54, 32.5], [-3.2, -0.58, 29.81], [-0.31, 0.17, 29.7], [-0.91, 5.28, 26.87], [-0.91, 2.33, 26.87], [-1.69, 1.87, 23.86], [-1.48, 4.83, 23.96], [-1.46, 4.79, 20.98], [-1.5, 1.81, 20.66], [-5.18, -0.2, 32.86], [-8.05, -0.94, 32.5], [-8.94, -2.05, 29.81], [-6.05, -1.3, 29.7], [-6.65, 3.81, 26.87], [-6.65, 0.86, 26.87], [-7.43, 0.16, 23.92], [-7.19, 3.14, 23.86], [-7.19, 1.5, 21.02], [-7.17, -1.44, 20.69], [-2.31, 3.48, 32.86], [-5.18, 2.75, 32.5], [-6.07, 1.63, 29.81], [-3.18, 2.38, 29.7], [-3.78, 1.6, 26.87], [-3.78, 4.55, 26.87], [-4.28, 3.62, 23.83], [-4.5, 0.64, 24.05], [-4.33, 0.91, 21.04], [-4.23, 3.89, 20.65], [-8.06, 2.01, 32.86], [-10.92, 1.27, 32.5], [-0.32, 3.1, 29.81], [-8.92, 0.91, 29.7], [-9.53, 0.12, 26.87], [-9.53, 3.07, 26.87], [-10.02, 1.94, 23.9], [-10.24, -1.02, 24.06], [-10.08, -1.24, 21.04], [-10.07, 1.68, 20.67]], "relaxed_positions_A": [[-8.62, 2.95, 7.46], [-7.18, 1.47, 8.3], [-8.62, 1.47, 9.99], [-7.18, -0.0, 10.85], [-8.62, 2.95, 12.55], [-7.18, 1.47, 13.4], [-8.62, 1.48, 15.11], [-7.18, -0.0, 15.96], [-8.62, 0.0, 17.67], [-7.18, 1.48, 18.3], [-8.62, -0.0, 7.46], [-7.18, -1.48, 8.3], [-8.62, -1.48, 9.99], [-7.18, 2.95, 10.85], [-8.62, 0.0, 12.55], [-7.18, -1.47, 13.4], [-8.62, -1.47, 15.11], [-7.18, 2.95, 15.96], [-8.62, 2.95, 17.67], [-7.19, -1.47, 18.37], [-5.75, 2.95, 7.46], [-4.31, 1.47, 8.3], [-5.75, 1.47, 9.99], [-4.31, -0.0, 10.85], [-5.75, 2.95, 12.55], [-4.31, 1.47, 13.4], [-5.75, 1.47, 15.11], [-4.31, -0.0, 15.96], [-5.75, 0.01, 17.67], [-4.32, 1.47, 18.31], [-5.75, -0.0, 7.46], [-4.31, 4.42, 8.3], [-5.75, 4.42, 9.99], [-4.31, 2.95, 10.85], [-5.75, 0.0, 12.55], [-4.31, 4.42, 13.4], [-5.75, 4.42, 15.11], [-4.31, 2.95, 15.96], [-5.75, 2.94, 17.67], [-4.31, 4.42, 18.37], [-2.87, 2.95, 7.46], [-1.44, 1.47, 8.3], [-2.87, 1.47, 9.99], [-1.44, -0.0, 10.85], [-2.87, 2.95, 12.55], [-1.44, 1.47, 13.4], [-2.87, 1.47, 15.11], [-1.44, 0.01, 15.96], [-2.88, 0.0, 17.67], [-1.44, 1.48, 18.37], [-2.87, -0.0, 7.46], [-1.44, 4.42, 8.3], [-2.87, 4.42, 9.99], [-1.44, 2.95, 10.85], [-2.87, 0.0, 12.55], [-1.44, 4.42, 13.4], [-2.87, 4.42, 15.11], [-1.44, 2.95, 15.96], [-2.88, 2.95, 17.67], [-1.44, 4.43, 18.31], [-0.0, 2.95, 7.46], [-10.06, -1.48, 8.3], [-0.0, 1.47, 9.99], [-10.06, 2.95, 10.85], [0.0, 2.95, 12.55], [-10.05, -1.47, 13.4], [-11.49, -1.47, 15.11], [-10.06, 2.95, 15.96], [-0.0, 0.0, 17.67], [-10.06, -1.47, 18.31], [-0.0, 5.89, 7.46], [-10.06, 1.47, 8.3], [-0.0, 4.42, 9.99], [-10.06, -0.0, 10.85], [0.0, 5.9, 12.55], [-10.05, 1.47, 13.4], [-11.49, 1.48, 15.11], [-10.06, 0.01, 15.96], [-0.0, 2.95, 17.67], [-10.05, 1.48, 18.37], [-10.91, -1.76, 32.7], [-2.29, 0.46, 32.34], [-3.18, -0.66, 29.66], [-0.29, 0.1, 29.54], [-0.89, 5.21, 26.72], [-0.89, 2.26, 26.72], [-1.58, 1.59, 23.82], [-1.4, 4.56, 23.82], [-1.44, 4.45, 20.86], [-1.45, 1.5, 20.71], [-5.17, -0.28, 32.7], [-8.04, -1.01, 32.34], [-8.93, -2.13, 29.66], [-6.04, -1.38, 29.54], [-6.64, 3.73, 26.72], [-6.64, 0.78, 26.72], [-7.3, -0.04, 23.84], [-7.11, 2.94, 23.83], [-7.2, 1.51, 21.03], [-7.22, -1.44, 20.72], [-2.3, 3.4, 32.7], [-5.16, 2.67, 32.34], [-6.05, 1.55, 29.66], [-3.16, 2.31, 29.54], [-3.76, 1.52, 26.72], [-3.76, 4.47, 26.72], [-4.26, 3.7, 23.8], [-4.42, 0.74, 23.86], [-4.33, 1.44, 20.94], [-4.29, 4.39, 20.71], [-8.04, 1.93, 32.7], [-10.91, 1.2, 32.34], [-0.31, 3.03, 29.66], [-8.91, 0.83, 29.54], [-9.51, 0.05, 26.72], [-9.51, 2.99, 26.72], [-9.99, 2.15, 23.81], [-10.15, -0.8, 23.84], [-10.07, -1.44, 20.91], [-10.06, 1.5, 20.71]], "largest_force_eV_per_A": 0.017}, "notes_on_the_results": {"warnings": ["The joined cell has rearranged, moving an atom of In in HgIn by 1.6 Å, and another search could end elsewhere."]}, "run_times": ["structure search with the learned potential PET-MAD and D3 (120 atoms): 180 s on 16 vCPUs (AMD EPYC).", "r²SCAN+rVV10 relaxation of a slab in our DFT code, 3 runs (40 to 120 atoms): 59 to 647 s each on 16 vCPUs (Intel Xeon).", "r²SCAN+rVV10 single point of a slab in our DFT code, 3 runs (40 to 120 atoms): 50 to 522 s each on 16 vCPUs (AMD EPYC, Intel Xeon)."]}